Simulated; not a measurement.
{"series": "Layers of dmbd* (dmbd is 2,3-dimethylbutadiene, C6H10), on the faces of conductors", "what_changes": "the face", "about": "These values are gathered from the members' own records, and the series may have further members that aren't given here. A pair of members is compared in the methods that have both. The methods disagree on it if two put it in opposite orders, each by more than any stated margin, and it's otherwise too close to tell if one is within that margin. Signs are counted likewise. A percentage is null where the mean size is within the margin. Agreement between methods doesn't show that they're right.", "quantities": [{"quantity": "the rise in the mean energy of a copy from a lone one to 1.5 a nm², with the layer's energy taken as linear between the calculated counts, in eV", "methods_and_checks": ["Plane-wave PAW DFT. rev-vdW-DF2 made the structures and vibrations, from starts that learned potentials proposed, and r²SCAN+rVV10, optB88-vdW and RPBE are single points on those structures. optB88-vdW is close kin to rev-vdW-DF2, so their agreement shows little. RPBE has no dispersion, so it binds large fragments too weakly, to the slab and to each other. A star marks what is adsorbed. Energies are electronic, with no zero-point energy unless they say so. PET-MAD ran with D3 dispersion. Each layer is the lowest that was found with every copy whole and touching the slab, and with no atom of the slab over about 1.8 Å from its site. It has to repeat with the cell, so an order that doesn't fit is missed. Copies may not come within bonding distance, of about 1.25 single bonds, except by metal, Si or B atoms, or as bare P. Nothing here tests a layer against breaking up, or against a compound of the film. Against the 7 densest layers seen in vacuum on Ru and Rh, the mean absolute error was 0.10 of a layer (17% of the mean size) in rev-vdW-DF2, 0.14 (23%) in r²SCAN+rVV10, 0.10 (17%) in optB88-vdW and 0.08 (14%) in RPBE. Ours end where one more molecule binds by under 30 kT, partly at assumed temperatures, and Cl's and Br's were 56% and 31% too dense in rev-vdW-DF2, though slow sticking may limit the measured ones. Against 2 measured falls of binding with coverage on Ru, the mean absolute error was 0.18 eV (41% of the mean size) in rev-vdW-DF2, 0.15 (34%) in r²SCAN+rVV10, 0.18 (40%) in optB88-vdW and 0.07 (16%) in RPBE. So rev-vdW-DF2 met our pass mark (20% in the layers, and 0.2 eV and 50% in the falls). No measured case was of a large ligand, or on Mo or a compound."], "members": [{"member": "CsCl-type RuSi(110)", "rev-vdW-DF2": 0.18, "r²SCAN+rVV10": 0.18, "optB88-vdW": 0.17, "RPBE": 0.26}, {"member": "Ru(0001)", "rev-vdW-DF2": 0.12, "r²SCAN+rVV10": 0.16, "optB88-vdW": 0.12, "RPBE": 0.11}, {"member": "Ru(10-11)", "rev-vdW-DF2": 0.13, "r²SCAN+rVV10": 0.11, "optB88-vdW": 0.16, "RPBE": 0.28}, {"member": "Ru(10-15)", "rev-vdW-DF2": 0.16, "r²SCAN+rVV10": 0.18, "optB88-vdW": 0.14, "RPBE": 0.27}, {"member": "RuAl(100)", "rev-vdW-DF2": 0.0, "r²SCAN+rVV10": 0.0, "optB88-vdW": -0.01, "RPBE": 0.13}, {"member": "RuAl(110)", "rev-vdW-DF2": 0.05, "r²SCAN+rVV10": -0.03, "optB88-vdW": 0.06, "RPBE": 0.14}], "agreement": {"margin": 0.03, "all methods but RPBE": {"on_each_member's_sign": {"agree": 4, "disagree": 0, "too_close_to_tell": 2}, "on_each_pair's_order": {"agree": 8, "disagree": 1, "too_close_to_tell": 6}}, "all methods": {"on_each_member's_sign": {"agree": 4, "disagree": 0, "too_close_to_tell": 2}, "on_each_pair's_order": {"agree": 6, "disagree": 1, "too_close_to_tell": 8}}, "r²SCAN+rVV10 against rev-vdW-DF2": {"on_each_member's_sign": {"agree": 4, "disagree": 0, "too_close_to_tell": 2}, "on_each_pair's_order": {"agree": 9, "disagree": 0, "too_close_to_tell": 6}, "mean_difference": -0.00667, "mean_absolute_difference_as_percent_of_the_mean_size": 25.0, "mean_absolute_difference_in_changes_between_members_as_percent_of_their_mean_size": 58.1}, "optB88-vdW against rev-vdW-DF2": {"on_each_member's_sign": {"agree": 5, "disagree": 0, "too_close_to_tell": 1}, "on_each_pair's_order": {"agree": 10, "disagree": 0, "too_close_to_tell": 5}, "mean_difference": 0.0, "mean_absolute_difference_as_percent_of_the_mean_size": 12.5, "mean_absolute_difference_in_changes_between_members_as_percent_of_their_mean_size": 25.8}, "RPBE against rev-vdW-DF2": {"on_each_member's_sign": {"agree": 5, "disagree": 0, "too_close_to_tell": 1}, "on_each_pair's_order": {"agree": 8, "disagree": 0, "too_close_to_tell": 7}, "mean_difference": 0.0917, "mean_absolute_difference_as_percent_of_the_mean_size": 89.1, "mean_absolute_difference_in_changes_between_members_as_percent_of_their_mean_size": 78.2}}}]}